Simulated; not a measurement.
{"formula": "PmTb3N4", "space_group": "P2/c", "property": "band gap", "method": {"name": "HSE06, without phonons or spin–orbit coupling", "program": "our DFT code", "known_error": "In our tests on six semiconductors with 4f electrons in the core, HSE06's gap was narrower than the measured one, mostly an edge of absorption, by 0.35 eV on average and by up to 0.6."}, "notes": ["Real 4f levels can lie within the gap, and absorb light below it.", "The remaining notes are on the crystal's structure and ground state.", "Pm and Tb are calculated as trivalent, with their 4f electrons held in the core, so those moments and levels are left out. Their PAW files are pslibrary's, regenerated with an added f projector that was set by agreement with VASP."], "structure": {"cell": {"a": 6.089, "b": 7.032, "c": 6.088, "beta": 109.48}, "sites": [["Pm", "2e", 0, 0.1262, 0.25], ["Tb", "2e", 0, 0.6237, 0.25], ["Tb", "2f", 0.5, 0.3761, 0.25], ["Tb", "2f", 0.5, 0.8734, 0.25], ["N", "4g", 0.2514, 0.3782, 0.5036], ["N", "4g", 0.2561, 0.1286, 0.9989]], "relaxed_in": "r²SCAN", "starting_structure": "a calculated one from the Alexandria database"}, "values": {"band_gap_eV": 0.74, "gap_type": "direct", "valence_top_at": "Γ", "conduction_bottom_at": "Γ", "least_direct_gap_eV": 0.74}, "ground_state": {"method": "r²SCAN", "program": "our DFT code", "energy_above_hull_meV_per_atom": 10, "band_gap_eV": 0.26, "magnetic_order_without_4f_moments": "none"}, "run_times": {"this_property": ["Our DFT code, HSE06 single point with band energies, 2 runs (16 atoms, 72 k-points): 4.5 min (bands at 3 k-points) and 8.8 min (bands at 5 k-points) on 16 vCPUs (Intel Xeon)."]}}